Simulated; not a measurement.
{"formula": "Li8TaO6", "space_group": "P-1", "property": "band gap", "method": {"name": "HSE06, without phonons or spin–orbit coupling", "program": "dft", "known_error": "In our one test on a magnet of a 4d or 5d metal HSE06's gap was about 2 eV wider than the measured one, and in 44 magnetic insulators of 3d metals it missed by 0.7 eV on average."}, "notes": ["Whether the gap is direct is judged in the zone of the magnetic cell, which is twice as large as the crystal's primitive cell and folds its bands.", "Spin–orbit coupling, which is left out, may change this gap.", "An atomic sphere holds only a third to three quarters of a 4d or 5d ion's spin.", "The remaining notes are on the crystal's structure and ground state.", "The magnetic orders were compared without spin–orbit coupling, which is strong on Ta, and can change which is lowest.", "r²SCAN can choose the wrong magnetic order, or give one to a crystal that really has none."], "structure": {"cell": {"a": 5.33, "b": 5.446, "c": 5.932, "alpha": 91.01, "beta": 116.07, "gamma": 118.96}, "sites": [["Li", "2i", 0.1293, 0.2355, 0.636], ["Li", "2i", 0.2625, 0.4973, 0.3674], ["Li", "2i", 0.3009, 0.6301, 0.9745], ["Li", "2i", 0.4126, 0.8986, 0.6481], ["Ta", "1a", 0, 0, 0], ["O", "2i", 0.1291, 0.9052, 0.7542], ["O", "2i", 0.1541, 0.7629, 0.2442], ["O", "2i", 0.4783, 0.3917, 0.2388]], "relaxed_in": "r²SCAN", "starting_structure": "a calculated one from the Open Quantum Materials Database"}, "values": {"band_gap_eV": 1.72, "gap_type": "indirect", "least_direct_gap_eV": 1.8, "band_gap_with_spin_orbit_eV": null, "sizes_of_the_largest_moments_within_atomic_spheres_μB": {"Ta": 0.38}}, "ground_state": {"method": "r²SCAN", "program": "dft", "energy_above_hull_meV_per_atom": 91, "band_gap_eV": 0.69, "band_gap_with_spin_orbit_eV": 0.67, "magnetic_order": "antiferromagnetic"}, "notes_on_the_results": {"notes": ["HSE06 with spin–orbit coupling isn't set up here for magnets. The change that the coupling makes in r²SCAN would leave a gap of 1.71 eV, but what it does to this partly filled shell there needn't hold in HSE06.", "The remaining notes are on the crystal's structure and ground state.", "The crystal's relaxation began in space group R-3 with 15 atoms in the primitive cell, and didn't keep that symmetry."]}, "run_times": {"this_property": ["HSE06 single point with band energies (30 atoms, 30 k-points, bands at 6 k-points, spin-polarised): 36 s on 16 vCPUs (AMD EPYC)."]}}